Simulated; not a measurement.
{"material": "amorphous HfO₂", "defect": "P in place of Hf", "method": "These results are calculated by density functional theory, in the hybrid HSE06 unless a key names another functional. The film is modelled by 6 periodic cells, with no surface, which were chosen from 12 for a low energy and a wide gap. First the learned potential PET-MAD-S 1.6 quenched them from the melt at about 70 K/ps, with springs to keep hot anions from pairing. r²SCAN then aged each by keeping whichever of over 100 local disturbances lowered it, and r²SCAN+rVV10 relaxed it to zero stress. Plain r²SCAN then relaxed its atoms once more. Each site is a random Hf atom of a cell. The film only relaxes about the defect, and isn't melted or annealed with it, so an impurity that was there during growth may be bonded otherwise. Our plane-wave PAW DFT code relaxed each charge at fixed volume and spin, first in r²SCAN (500 eV) from distorted starts and from the neighbouring charges' structures, and then in HSE06 (450 eV) from the best of those, at Γ. Spin–orbit coupling and zero-point motion are left out. Charged cells have Kumagai and Oba's correction, and vertical levels that of Gake et al., both in our own code, with the film's dielectric constants from perturbation theory in r²SCAN, at Γ in one to three of its cells.", "known_error": "In our tests, mostly on vacancies, H and main-group guests in oxides and nitrides, a site's thermodynamic level in HSE06 moved by 0.05 eV in VASP at the same structures (root mean square), by 0.2 in a cell four times as large, and by 0.2 with 60% more starts, which moved a mean of six sites by 0.1. Most hardly moved, and a few by 1 eV or more. Those starts moved HSE06's vertical levels by 0.4 eV, and formation energies in both HSE06 and r²SCAN by 0.2, apart from two sites in Si₃N₄. Where we compared them, HSE06's gaps of such cells lay from about 1.5 eV under measured ones (SiO₂ and AlN) to about 1 over (Nb₂O₅), so whether a level near an edge is in a real film's gap isn't settled.", "check_against_measurements": "In HSE06, eleven vertical levels in amorphous oxides were 0.9 eV from measured absorption, photoemission and detrapping energies (root mean square), which misses our bar of 0.6, though an absorption also has the attraction that these leave out. The error in a change was 1.2 eV, against 2.1 for predicting none. HSE06's thermodynamic levels in two silicate glasses failed against redox potentials in melts: under 80% of pairs were in order, and changes were worse than predicting none. A melt compensates each charge and these cells don't, and the errors follow the defect's charge, by about 1 eV for each unit.", "definitions": "A level is the Fermi level at which two relaxed charges are equal in energy, whatever barrier lies between them. A vertical level keeps the atoms of its first charge, and has no attraction between electron and hole. Each method's edges are its own highest filled and lowest empty levels of the same cell with nothing added. They can be tail states, and they and the film's own traps can lie on the miscoordinated atoms that a fast quench leaves. U is the level at which a charge gains an electron less that at which it loses one. It is given only at sites where every carrier is on or beside the defect, and the spin on the P changes in both steps with no bond between anions made or broken, so its mean needn't be the difference of the mean levels. A carrier counts as spread if under about half of it lies in a sphere of 15 atoms' volume. So small a cell can't hold a shallow, hydrogen-like state. A state with no unpaired electron is spin-restricted. Each method has its own state of each charge, which is the lowest that it found, except that one with a spread carrier has to be 0.7 eV lower to count, and one with a carrier trapped elsewhere 0.5 eV. Charges that weren't tried can be lower, as the film itself can trap further carriers. A bond is any contact within 0.45 Å of the covalent radii's sum that no third atom bridges at over 80°. Formation energies have the Fermi level at the method's own valence edge, and exchange atoms with black P and hcp Hf. They leave out what the glass itself gained, where undoing the defect shows a gain. If the P held all the change, its formal valence would be the charge plus 4. An atom's spin or share is that in its Voronoi cell.", "charges_tried": ["+1", "0", "−1"], "site": "2 of 6", "caution": "Some of these results are doubtful; see the notes after them.", "place_angstrom": [6.84, 9.04, 3.73], "bonds_of_the_Hf_that_was_there_in_r2scan": "O at 2.02, O at 2.04, O at 2.11, O at 2.12, O at 2.16, O at 2.27, O at 2.33 Å", "the_host_cells_atoms_by_number_of_bonds_in_r2scan": {"Hf": {"6": 9, "7": 20, "8": 6, "9": 1}, "O": {"2": 1, "3": 37, "4": 32, "5": 2}}, "structure_before_relaxing_made_from_the_r2scan_host": {"lattice_angstrom": [[10.716, 0.198, -0.135], [0.195, 10.856, 0.181], [-0.131, 0.181, 10.721]], "positions_angstrom": {"Hf1": [1.67, 3.96, 5.41], "Hf2": [1.4, 0.49, 5.13], "Hf3": [10.37, 1.7, 2.47], "Hf4": [6.75, 5.89, 2.44], "Hf5": [5.94, 1.47, 8.75], "Hf6": [9.3, 11.17, 10.78], "Hf7": [10.06, 5.91, 7.61], "Hf8": [9.34, 3.9, 4.69], "Hf9": [2.89, 4.46, 9.14], "Hf10": [5.9, 4.32, 7.35], "Hf11": [5.94, 4.17, 10.67], "Hf12": [2.96, 1.64, 7.52], "Hf13": [10.06, 9.2, 4.92], "Hf14": [5.26, 6.97, 9.06], "Hf15": [3.14, 9.58, 9.57], "Hf16": [7.66, 6.71, 5.67], "Hf17": [6.6, 9.41, 0.5], "Hf18": [2.44, 4.19, 1.81], "Hf19": [4.82, 9.37, 6.46], "Hf20": [9.97, 4.2, 0.06], "Hf21": [1.61, 8.99, 2.24], "Hf22": [10.19, 6.52, 2.88], "Hf23": [7.77, 9.19, 8.01], "Hf24": [6.88, 1.93, 2.2], "Hf25": [0.23, 10.12, 8.13], "Hf26": [4.4, 6.13, 4.87], "Hf27": [4.11, 7.13, 1.28], "Hf28": [2.0, 7.46, 6.84], "Hf29": [1.72, 1.21, 0.14], "Hf30": [8.98, 7.84, 10.76], "Hf31": [9.47, 2.66, 7.6], "Hf32": [4.57, 2.64, 4.63], "Hf33": [1.31, 6.86, 10.36], "Hf34": [4.22, 10.75, 2.73], "Hf35": [7.54, 0.67, 5.51], "O36": [5.91, 6.32, 6.53], "O37": [1.08, 9.46, 6.24], "O38": [8.3, 10.36, 4.19], "O39": [10.89, 7.74, 1.1], "O40": [1.42, 5.94, 8.25], "O41": [3.9, 3.96, 0.49], "O42": [8.36, 4.91, 6.44], "O43": [4.77, 8.72, 10.52], "O44": [1.63, 2.27, 1.87], "O45": [2.92, 12.92, 5.52], "O46": [9.86, 4.17, 8.78], "O47": [5.77, 6.01, 0.48], "O48": [3.08, 4.05, 3.8], "O49": [10.38, 2.18, 0.23], "O50": [2.34, 2.45, 9.4], "O51": [8.77, 2.79, 3.06], "O52": [10.02, 6.48, 9.68], "O53": [5.26, 10.09, 4.49], "O54": [4.22, 5.5, 7.98], "O55": [8.57, 6.46, 1.55], "O56": [6.48, 1.84, 4.32], "O57": [3.57, 8.38, 7.98], "O58": [6.67, 10.97, 7.29], "O59": [7.33, 10.84, 9.79], "O60": [0.13, 5.08, 4.43], "O61": [7.0, 8.8, 5.87], "O62": [0.42, 2.4, 4.34], "O63": [8.83, 2.14, 5.75], "O64": [1.35, 4.74, 10.56], "O65": [10.68, 10.97, 4.02], "O66": [6.36, 8.0, 1.96], "O67": [7.37, 2.75, 7.96], "O68": [8.59, 9.35, 1.06], "O69": [3.64, 8.67, 2.54], "O70": [2.53, 3.62, 7.25], "O71": [4.54, 1.8, 2.78], "O72": [8.55, 0.98, 1.52], "O73": [10.65, 4.05, 6.44], "O74": [2.51, 5.83, 5.66], "O75": [3.22, 0.0, 0.67], "O76": [6.55, 5.36, 8.98], "O77": [4.63, 5.95, 2.85], "O78": [8.79, 7.82, 4.11], "O79": [1.26, 8.44, 8.75], "O80": [4.18, 0.38, 8.78], "O81": [0.54, 10.55, 1.32], "O82": [3.32, 10.74, 6.54], "O83": [2.19, -0.24, 3.37], "O84": [8.21, 5.38, 3.88], "O85": [5.37, 4.34, 5.25], "O86": [2.31, 6.24, 1.68], "O87": [6.34, 3.89, 2.11], "O88": [6.27, 7.04, 4.18], "O89": [4.9, 2.24, 6.76], "O90": [5.87, 8.63, 8.04], "O91": [10.81, 4.87, 1.8], "O92": [6.27, 1.91, 0.17], "O93": [0.72, 1.14, 7.0], "O94": [8.09, 4.01, 0.23], "O95": [6.27, 10.57, 2.16], "O96": [10.72, 7.36, 6.23], "O97": [2.37, 8.43, 0.4], "O98": [3.75, 7.97, 5.53], "O99": [9.25, 10.14, 6.7], "O100": [8.51, 7.34, 7.49], "O101": [0.61, 8.02, 3.7], "O102": [9.55, 9.42, 9.36], "O103": [4.92, 3.32, 8.99], "O104": [7.22, 8.08, 9.89], "O105": [3.35, 6.57, 10.04], "O106": [1.63, 10.9, 9.43], "O107": [9.58, 1.03, 8.72], "P108": [6.84, 9.04, 3.73]}}, "gap_in_hse06_ev": 5.43, "gap_in_r2scan_ev": 4.33, "levels": [{"charges": "+1/0", "above_valence_edge_in_hse06_ev": 4.95, "below_conduction_edge_in_hse06_ev": 0.48, "above_valence_edge_in_r2scan_ev": 4.01}, {"charges": "0/−1", "above_valence_edge_in_hse06_ev": 2.36, "below_conduction_edge_in_hse06_ev": 3.07, "above_valence_edge_in_r2scan_ev": 1.68}, {"charges": "+1/−1", "above_valence_edge_in_hse06_ev": 3.66, "below_conduction_edge_in_hse06_ev": 1.78, "above_valence_edge_in_r2scan_ev": 2.84}], "vertical_levels": [{"from_charge": "0", "to_charge": "+1", "above_valence_edge_in_hse06_ev": 1.2, "below_conduction_edge_in_hse06_ev": 4.24}, {"from_charge": "0", "to_charge": "−1", "above_valence_edge_in_hse06_ev": 4.84, "below_conduction_edge_in_hse06_ev": 0.59}, {"from_charge": "−1", "to_charge": "0", "above_valence_edge_in_hse06_ev": 0.82, "below_conduction_edge_in_hse06_ev": 4.61}], "u_by_charge_in_hse06_ev": {"0": -2.59}, "states_in_hse06": [{"charge": "+1", "unpaired_electrons": 0, "lowest_of_the_charges_tried_at_fermi_levels": "below 3.66 eV", "correction_included_in_hse06_ev": -0.24, "bonds_of_the_added_P": "O at 1.51, O at 1.54, O at 1.54, O at 1.56 Å", "other_minima": [{"uncorrected_energy_over_this_in_hse06_ev": 0.67, "unpaired_electrons": 0}], "unpaired_electrons_tried_in_either_method": [0], "starts": {"HSE06": 2, "r²SCAN": 11}, "largest_force_ev_per_angstrom": 0.019, "relaxed_positions_of_atoms_that_moved_over_0.15_angstrom": {"Hf1": [1.94, 4.11, 5.42], "Hf3": [10.31, 1.55, 2.48], "Hf4": [7.14, 5.57, 2.21], "Hf6": [8.71, 11.68, 10.67], "Hf8": [9.66, 3.86, 4.61], "Hf9": [2.77, 4.48, 9.27], "Hf10": [5.15, 4.41, 7.32], "Hf12": [2.74, 1.54, 7.68], "Hf13": [10.3, 9.02, 5.13], "Hf14": [5.27, 7.09, 9.27], "Hf15": [3.17, 9.62, 9.8], "Hf16": [7.74, 6.56, 5.34], "Hf17": [6.69, 9.36, 0.75], "Hf18": [2.27, 4.12, 1.8], "Hf19": [4.82, 9.45, 6.61], "Hf20": [9.85, 4.32, 0.0], "Hf21": [1.53, 9.14, 2.27], "Hf24": [6.88, 1.83, 2.49], "Hf26": [4.53, 6.3, 4.8], "Hf27": [3.93, 7.03, 1.44], "Hf28": [2.28, 7.35, 7.08], "Hf29": [1.21, 1.14, -0.06], "Hf30": [9.04, 8.02, 10.72], "Hf31": [9.86, 2.54, 7.58], "Hf32": [4.43, 2.52, 4.59], "Hf34": [4.16, 10.77, 2.45], "Hf35": [7.34, 1.25, 5.92], "O36": [6.07, 5.89, 6.25], "O37": [1.22, 9.48, 6.37], "O38": [7.62, 10.76, 4.32], "O42": [8.8, 5.04, 6.16], "O43": [4.82, 8.72, 10.74], "O44": [1.41, 2.25, 1.62], "O45": [2.92, 12.93, 5.78], "O46": [9.65, 4.17, 8.69], "O47": [5.74, 6.13, 0.73], "O48": [2.84, 3.58, 3.62], "O49": [9.97, 2.32, 0.31], "O50": [1.85, 2.59, 9.28], "O53": [5.21, 10.26, 4.44], "O54": [3.97, 5.93, 7.93], "O55": [8.53, 6.93, 1.68], "O56": [6.5, 2.32, 4.44], "O57": [3.7, 8.58, 8.17], "O58": [6.54, 10.66, 7.15], "O59": [7.07, 10.67, 9.74], "O60": [0.44, 5.04, 4.34], "O61": [6.74, 8.64, 5.36], "O62": [0.48, 2.23, 4.28], "O63": [9.03, 2.27, 5.77], "O65": [10.64, 10.79, 4.08], "O66": [6.64, 8.94, 2.82], "O67": [7.86, 1.82, 7.91], "O68": [8.65, 9.59, 0.82], "O70": [3.06, 3.64, 7.37], "O72": [8.47, 0.87, 1.72], "O73": [11.01, 3.99, 6.49], "O75": [2.9, 0.05, 0.57], "O76": [6.17, 5.29, 9.0], "O77": [4.11, 5.82, 2.96], "O78": [9.09, 7.73, 4.28], "O79": [1.33, 8.42, 8.91], "O81": [0.41, 10.64, 1.38], "O83": [2.2, -0.08, 3.3], "O84": [8.58, 5.33, 3.67], "O85": [4.47, 4.32, 5.33], "O86": [2.08, 6.17, 1.64], "O87": [6.3, 3.68, 2.0], "O88": [6.36, 6.51, 3.8], "O89": [5.51, 2.27, 6.73], "O90": [6.01, 8.22, 7.78], "O91": [10.64, 4.92, 1.73], "O92": [7.01, 2.08, -0.3], "O94": [7.97, 4.64, 0.4], "O95": [6.01, 11.05, 1.49], "O96": [10.99, 7.39, 6.38], "O98": [3.86, 8.02, 5.66], "O100": [8.53, 7.36, 7.19], "O101": [0.79, 8.01, 3.73], "O102": [9.47, 9.34, 9.16], "O103": [4.83, 3.18, 9.08], "O106": [1.86, 10.94, 9.15], "O107": [10.08, 1.04, 9.09], "P108": [6.61, 9.61, 4.18]}}, {"charge": "0", "unpaired_electrons": 1, "carriers": "on or beside the defect", "bonds_of_the_added_P": "O at 1.59, O at 1.62, O at 1.69, O at 1.71 Å", "atoms_with_most_spin": [{"atom": "P108", "spin": 0.54}, {"atom": "O38", "spin": 0.14, "from_the_added_atom_angstrom": 1.7, "bonds": "P at 1.71, Hf at 2.10, Hf at 2.30 Å"}, {"atom": "O88", "spin": 0.12, "from_the_added_atom_angstrom": 1.7, "bonds": "P at 1.69, Hf at 2.15, Hf at 2.16 Å"}], "other_minima": [{"uncorrected_energy_over_this_in_hse06_ev": 0.06, "unpaired_electrons": 1}], "unpaired_electrons_tried_in_either_method": [1], "starts": {"HSE06": 2, "r²SCAN": 20}, "largest_force_ev_per_angstrom": 0.038, "relaxed_positions_of_atoms_that_moved_over_0.15_angstrom": {"Hf1": [1.82, 4.11, 5.37], "Hf4": [7.0, 5.68, 2.07], "Hf5": [5.96, 1.36, 8.55], "Hf6": [8.68, 11.62, 10.71], "Hf9": [2.75, 4.47, 9.26], "Hf10": [5.1, 4.34, 7.27], "Hf11": [5.83, 3.98, 10.62], "Hf12": [2.84, 1.62, 7.63], "Hf13": [10.16, 9.01, 5.11], "Hf15": [3.13, 9.58, 9.76], "Hf16": [7.75, 6.69, 5.5], "Hf17": [6.6, 9.21, 0.67], "Hf18": [2.24, 4.04, 1.76], "Hf19": [4.7, 9.57, 6.71], "Hf20": [9.81, 4.38, 0.07], "Hf21": [1.59, 9.18, 2.2], "Hf22": [10.54, 6.64, 2.82], "Hf24": [6.84, 1.77, 2.64], "Hf26": [4.54, 6.42, 4.84], "Hf27": [4.16, 7.02, 1.39], "Hf28": [2.21, 7.36, 7.01], "Hf29": [1.18, 1.15, -0.05], "Hf30": [9.05, 8.0, 10.75], "Hf31": [9.8, 2.59, 7.57], "Hf32": [4.43, 2.54, 4.7], "Hf34": [4.17, 10.68, 2.57], "Hf35": [7.62, 0.98, 5.77], "O36": [6.03, 5.9, 6.17], "O38": [7.55, 10.81, 4.14], "O39": [10.97, 7.88, 1.07], "O41": [3.8, 3.82, 0.43], "O42": [8.74, 5.07, 6.25], "O44": [1.45, 2.15, 1.66], "O45": [2.8, 12.98, 5.71], "O46": [9.64, 4.17, 8.77], "O47": [5.64, 5.83, 0.39], "O48": [2.86, 3.71, 3.61], "O49": [9.99, 2.35, 0.35], "O50": [1.9, 2.57, 9.29], "O53": [5.37, 9.99, 4.69], "O54": [3.98, 5.9, 7.86], "O55": [8.84, 6.61, 1.64], "O56": [6.51, 2.27, 4.64], "O57": [3.64, 8.5, 8.16], "O58": [6.52, 10.72, 7.12], "O59": [7.14, 10.6, 9.6], "O61": [7.76, 8.95, 5.55], "O63": [9.1, 2.28, 5.71], "O65": [10.49, 10.86, 4.14], "O66": [6.39, 7.68, 1.83], "O67": [7.71, 1.97, 7.67], "O68": [8.57, 9.52, 0.89], "O70": [2.92, 3.73, 7.31], "O71": [4.66, 1.6, 2.98], "O72": [8.43, 0.91, 1.72], "O73": [10.94, 4.05, 6.53], "O74": [2.55, 5.98, 5.51], "O75": [2.88, -0.05, 0.68], "O76": [6.21, 5.15, 8.83], "O77": [4.9, 5.91, 2.94], "O78": [9.25, 7.46, 4.2], "O79": [1.33, 8.44, 8.95], "O80": [4.19, 0.27, 8.65], "O81": [0.37, 10.62, 1.36], "O82": [3.2, 10.83, 6.51], "O84": [7.88, 5.26, 3.87], "O85": [4.53, 4.37, 5.29], "O86": [2.31, 6.13, 1.83], "O87": [6.25, 3.56, 1.93], "O88": [6.2, 7.72, 4.42], "O90": [6.01, 8.24, 7.65], "O92": [7.01, 1.95, -0.43], "O94": [7.9, 4.6, 0.42], "O95": [6.01, 10.8, 1.68], "O96": [10.94, 7.41, 6.36], "O97": [2.47, 8.33, 0.55], "O98": [3.75, 8.09, 5.72], "O99": [9.28, 10.37, 6.81], "O100": [8.58, 7.34, 7.34], "O101": [0.79, 8.16, 3.72], "O102": [9.51, 9.34, 9.2], "O103": [4.75, 3.09, 9.02], "O104": [7.25, 7.94, 9.83], "O106": [1.84, 10.97, 9.2], "O107": [9.99, 1.09, 9.08], "P108": [6.77, 9.31, 4.32]}}, {"charge": "−1", "unpaired_electrons": 0, "carriers": "on or beside the defect", "lowest_of_the_charges_tried_at_fermi_levels": "above 3.66 eV", "correction_included_in_hse06_ev": 0.39, "bonds_of_the_added_P": "O at 1.62, O at 1.62, O at 1.66 Å", "other_minima": [{"uncorrected_energy_over_this_in_hse06_ev": 0.33, "unpaired_electrons": 0}], "unpaired_electrons_tried_in_either_method": [0, 2], "starts": {"HSE06": 2, "r²SCAN": 22}, "largest_force_ev_per_angstrom": 0.051, "relaxed_positions_of_atoms_that_moved_over_0.15_angstrom": {"Hf1": [1.89, 4.15, 5.43], "Hf3": [10.3, 1.55, 2.52], "Hf4": [6.85, 5.86, 2.29], "Hf6": [8.71, 11.59, 10.77], "Hf8": [9.57, 3.91, 4.62], "Hf9": [2.78, 4.47, 9.3], "Hf10": [5.14, 4.37, 7.32], "Hf12": [2.74, 1.57, 7.69], "Hf13": [10.32, 9.03, 5.17], "Hf15": [3.13, 9.6, 9.74], "Hf16": [7.76, 6.63, 5.49], "Hf17": [6.62, 9.2, 0.74], "Hf18": [2.25, 4.12, 1.77], "Hf20": [9.84, 4.3, 0.05], "Hf24": [6.89, 1.9, 2.56], "Hf26": [4.57, 6.31, 4.8], "Hf28": [2.28, 7.36, 7.07], "Hf29": [1.21, 1.12, -0.02], "Hf30": [9.03, 7.98, 10.73], "Hf31": [9.82, 2.55, 7.6], "Hf32": [4.38, 2.59, 4.58], "Hf34": [4.18, 10.7, 2.55], "Hf35": [7.21, 1.45, 5.93], "O36": [6.04, 5.88, 6.28], "O37": [1.25, 9.49, 6.39], "O38": [7.54, 11.07, 4.46], "O42": [8.79, 5.05, 6.23], "O44": [1.41, 2.22, 1.65], "O45": [2.86, 12.99, 5.77], "O46": [9.69, 4.16, 8.74], "O47": [5.67, 5.9, 0.44], "O48": [2.83, 3.68, 3.62], "O49": [9.95, 2.29, 0.36], "O50": [1.85, 2.58, 9.31], "O54": [3.97, 5.91, 7.92], "O55": [8.56, 6.85, 1.68], "O56": [6.46, 2.61, 4.47], "O57": [3.63, 8.64, 8.06], "O58": [6.53, 10.79, 7.22], "O59": [7.14, 10.63, 9.68], "O60": [0.35, 5.07, 4.39], "O61": [6.96, 8.86, 5.6], "O63": [9.0, 2.3, 5.78], "O65": [10.61, 10.81, 4.13], "O66": [6.04, 7.78, 1.9], "O67": [7.76, 2.04, 7.9], "O68": [8.59, 9.52, 0.91], "O70": [3.02, 3.65, 7.4], "O71": [4.66, 1.7, 2.85], "O72": [8.45, 0.84, 1.81], "O73": [10.99, 4.0, 6.52], "O74": [2.55, 6.0, 5.58], "O75": [2.88, 0.0, 0.63], "O76": [6.25, 5.22, 8.88], "O77": [4.54, 5.81, 2.85], "O78": [9.11, 7.72, 4.35], "O79": [1.32, 8.42, 8.94], "O81": [0.37, 10.61, 1.38], "O83": [2.16, -0.08, 3.33], "O84": [8.44, 5.36, 3.7], "O85": [4.41, 4.37, 5.36], "O87": [6.32, 3.74, 2.0], "O88": [6.4, 6.78, 4.05], "O89": [5.35, 2.27, 6.7], "O90": [5.98, 8.29, 7.79], "O92": [6.99, 1.96, -0.2], "O94": [7.98, 4.62, 0.35], "O95": [6.0, 10.84, 1.65], "O96": [10.98, 7.4, 6.41], "O98": [3.9, 8.01, 5.64], "O100": [8.55, 7.36, 7.33], "O102": [9.47, 9.37, 9.22], "O103": [4.85, 3.16, 9.09], "O106": [1.83, 10.97, 9.16], "O107": [10.01, 1.04, 9.08], "P108": [6.82, 9.64, 4.18]}}], "notes_on_the_results": {"caution": ["This cell began to crystallise in the search, at one charge or more, by the strength of its Bragg reflections. So its levels and bonds needn't be an amorphous film's, and its searched states are given no formation energy."]}}